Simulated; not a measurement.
{"formula": "Ti6MoCo", "space_group": "I4/mmm", "property": "magnetocrystalline anisotropy and orbital moments", "method": {"name": "r²SCAN with spin–orbit coupling, in the projected form, by second variation, summed by tetrahedra", "program": "dft", "known_error": "On 20 ferromagnetic metals in our tests, given their measured structures and orders, it had the measured easy direction for 16 and the anisotropy constant within a factor of two for 10, but another order can reverse its sign. r²SCAN has no unique form for spins that can tilt. On 60 random magnets with small cells, in the DFT code but with smearing, older PAW data and coarser k-meshes, the spin–orbit part in its multicollinear form, which we trust less, differed from the projected form's by a median of 21%, and had the other sign for 6. In the projected form, second variation came within 10% of self-consistent runs for 56 of the 58 of those that had both."}, "notes": ["The anisotropy is for 0 K, and includes the dipolar energy. We haven't tested the orbital moments against measurements.", "The remaining notes are on the crystal's structure and ground state.", "r²SCAN puts the magnetic metals Cr, Fe and Co too low in energy beside many of their compounds, so one that has been made can seem unstable, most of all where that element is among its competing phases.", "r²SCAN can give a metal moments that are too large, or that the real one lacks, and can choose the wrong order."], "structure": {"cell": {"a": 4.364, "c": 13.447}, "sites": [["Ti", "4e", 0, 0, 0.2503], ["Ti", "8g", 0, 0.5, 0.1105], ["Mo", "2a", 0, 0, 0], ["Co", "2b", 0, 0, 0.5]], "relaxed_in": "r²SCAN", "starting_structure": "a calculated one from the Alexandria database"}, "values": {"anisotropy_constant_MJ_per_m3": 0.067, "anisotropy_energy_meV_per_magnetic_atom": 0.018, "easy_axis": "c", "direction_is_clear_of_the_k_point_error": true, "orbital_moments_μB": {"spins along c": {"Ti1": -0.013, "Ti2": -0.004, "Co": 0.046}, "spins along a": {"Ti1": -0.013, "Ti2": -0.004, "Co": 0.046}}}, "ground_state": {"method": "r²SCAN", "program": "dft", "energy_above_hull_meV_per_atom": 64, "magnetic_order": "antiferromagnetic", "kind_of_order_is_decided_in_this_method": false}, "notes_on_the_results": {"notes": ["In the calculated order, spins are opposed in all of the Ti1–Ti1 pairs at 3.09 Å and in none of the Co–Ti1 pairs at 3.36 Å. An element's sites are numbered as they come in the structure. The real crystal's pattern can be another.", "Spin–orbit coupling is added to the collinear state by second variation. In r²SCAN the spin moments within atomic spheres are Ti1 ±0.82, Ti2 ±0.05, Mo ±0.10, Co ±1.29 μB. The magnetic atoms are taken to be those of Ti1 and Co.", "The easy axis is c. Spins at right angles to it, along a, cost 0.0178 meV per magnetic atom more, so K = 0.067 MJ/m³, to within about 0.005 from the k-points and how they are summed.", "In meV per magnetic atom, the energy along a less that along c is made of +0.0141 from spin–orbit coupling in second variation with smearing, −0.0002 from removing the smearing and +0.0039 from the dipolar fields between the atoms (without a sample's shape). Half the change in each element's spin–orbit energy is Ti +0.0125, Mo −0.0198, Co +0.0210. That splits what two elements cause together equally between them, and would add up to the first part if second order were exact.", "Orbital moments are means over a site's atoms, projected on orthogonalised (Löwdin) atomic orbitals, in second variation, and positive where parallel to the atom's spin.", "The dipolar part is summed over the spin density of the run without spin–orbit coupling. It leaves out each atom's field on itself, taking an atom to be all the points that lie nearest to it. With touching spheres as the atoms, it would be +0.0040 meV per magnetic atom, in place of +0.0039.", "In its projected form, r²SCAN sees the spin density only along the direction that is being tested, so a tilt of the spins away from that direction has no exchange field.", "The finest k-mesh has 1,152 points. The directions' energies are summed on it by tetrahedra, which have no smearing but converge more slowly with the k-mesh. The density, the spin and orbital moments and the elements' shares have a Gaussian smearing of 0.1 eV. The PAW data and the cutoff, of 561 eV, are the defaults of the DFT code."]}, "run_times": {"this_property": ["r²SCAN single point (16 atoms, 144 k-points, spin-polarised): 34 s on 4 vCPUs (Intel Xeon).", "NumPy and SciPy, dipolar sum over the spin density: 8 s on 4 vCPUs (Intel Xeon).", "r²SCAN single point with force-theorem magnetic anisotropy, continued from the converged state (16 atoms, 144 k-points, 1,152-point k-mesh for the non-self-consistent bands, spin-polarised): 5.1 min on 4 vCPUs (Intel Xeon).", "Together these used 23 vCPU-minutes."]}}